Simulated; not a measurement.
{"formula": "MgMn6Nb4O18", "space_group": "P3", "property": "orbital make-up of the electronic states", "method": {"name": "r²SCAN+U (U = 1.7 eV on Mn), with Löwdin's projections of the states", "program": "our DFT code", "known_error": "In our tests on eleven compounds of Cr to Ni, VASP's U, which acts on other orbitals than our DFT code's, gave the d states 1 to 9 points more of the valence edge, in one made the lowest empty state another band's, and moved the d states' centre up by up to 0.4 eV and the anion's p down by up to 0.6 in the five where those were compared, while another choice of orbitals often changes a share by 10 to 60% of itself."}, "notes": ["Our DFT code projects the states on free atoms' orbitals, made orthogonal by Löwdin's method, and our own script averages over energy, so counts and shares are approximate.", "A shell's centre is the mean energy of the middle 80% of its filled states, over all its element's atoms, and its marks are the means around their 10% and 90% points. Its count includes its share of the bonds, so a formally empty shell has one too.", "What a shell has below the lowest energy that is counted, as in the 2s bands of N, O and F, is left out, so its count can be short.", "Energies are from the valence-band top, and states are counted down to −12 eV. A shell may have gaps between its marks, so its centre is a mean and needn't be a level. Weight in a distant band can pull a mark far out, and the centre too.", "The U lowers the filled states of the shell that it acts on and raises the empty ones, so these figures depend on its size.", "The shares of the highest filled and the lowest empty state are means over any states that are degenerate with them. Those within 0.3 eV can differ, since a flatter band nearby can outweigh that state.", "The rest of the states lies in shells that aren't named, such as most elements' outer s, or in no orbital, as between the atoms. Most metals' empty p shells aren't projected on, so their neighbours' counts and shares take in part of that weight.", "The remaining notes are on the crystal's structure and ground state.", "In our tests on oxides of divalent Mn or Ni, the gap in r²SCAN with a U was mostly too narrow, by up to 1.8 eV.", "r²SCAN+U can choose the wrong magnetic order, or give one to a crystal that really has none."], "caution": "The crystal's structure or ground state is in some doubt; see the notes after the results.", "structure": {"cell": {"a": 5.22, "c": 14.438}, "sites": [["Mg", "1a", 0, 0, 0.0011], ["Mn", "1a", 0, 0, 0.2089], ["Mn", "1a", 0, 0, 0.6962], ["Mn", "1b", "1/3", "2/3", 0.1624], ["Mn", "1b", "1/3", "2/3", 0.3709], ["Mn", "1b", "1/3", "2/3", 0.6741], ["Mn", "1b", "1/3", "2/3", 0.8871], ["Nb", "1c", "2/3", "1/3", 0.0438], ["Nb", "1c", "2/3", "1/3", 0.338], ["Nb", "1c", "2/3", "1/3", 0.5506], ["Nb", "1c", "2/3", "1/3", 0.833], ["O", "3d", 0.0044, 0.6483, 0.7791], ["O", "3d", 0.0273, 0.3773, 0.2794], ["O", "3d", 0.3219, 0.2949, 0.1052], ["O", "3d", 0.3464, 0.0283, 0.6093], ["O", "3d", 0.3747, 0.0543, 0.9441], ["O", "3d", 0.422, 0.4076, 0.4318]], "relaxed_in": "r²SCAN+U (U = 1.7 eV on Mn)", "starting_structure": "a calculated one from the Materials Project"}, "values": {"filled_shells": {"Mn 3d": {"electrons_per_atom": 5.1, "centre_eV": -3.07, "lower_mark_eV": -6.0, "upper_mark_eV": -0.7}, "Nb 4d": {"electrons_per_atom": 2.6, "centre_eV": -5.11, "lower_mark_eV": -6.6, "upper_mark_eV": -2.2}, "O 2p": {"electrons_per_atom": 5.0, "centre_eV": -3.99, "lower_mark_eV": -6.2, "upper_mark_eV": -1.9}}, "shares_within_0.3_eV_of_the_valence_band_top_percent": {"Mn 3d": 51, "O 2p": 41, "Nb 4d": 4, "the rest": 4}, "shares_within_0.3_eV_of_the_conduction_band_bottom_percent": {"Mn 3d": 48, "O 2p": 39, "Nb 4d": 6, "the rest": 6}, "shares_of_the_highest_filled_state_percent": {"Mn 3d": 50, "O 2p": 44, "Nb 4d": 1, "the rest": 4}, "shares_of_the_lowest_empty_state_percent": {"Mn 3d": 48, "O 2p": 40, "Nb 4d": 6, "the rest": 6}, "other_spins_edge_below_the_valence_band_top_eV": 0.12, "other_spins_edge_above_the_conduction_band_bottom_eV": 1.11, "top_and_bottom_have_opposite_spins": true}, "ground_state": {"method": "r²SCAN+U", "program": "our DFT code", "energy_above_hull_meV_per_atom": 71, "magnetic_order": "ferrimagnetic", "kind_of_order_is_decided_in_this_method": false}, "notes_on_the_results": {"notes": ["The remaining notes are on the crystal's structure and ground state.", "The magnetic order is undecided, since the lowest states are too close to rank with confidence.", "The electrons with a U may settle in several states, and this is the lowest that a search found in this cell."]}, "run_times": {"this_property": ["Our DFT code, r²SCAN+U single point with density of states (29 atoms, 147 k-points, 576-point k-mesh for the density of states, spin-polarised): 4.1 min on 16 vCPUs (AMD EPYC)."]}}